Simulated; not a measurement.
{"formula": "TiFeSi2", "space_group": "Pbam", "property": "relaxed structure and formation energy", "method": {"name": "r²SCAN", "program": "dft", "known_error": "On magnetic metals in our tests, it missed measured formation enthalpies by 0.08 eV per atom and volumes by 2% on average. Its competing phases and elements may have used any of our builds. Put on one zero, their energies agreed within 0.13 meV per atom in nine of ten, but about one magnetic run in fifty ended in another state."}, "notes": ["A learned potential took the relaxation's first steps, and DFT finished it. No distortion of lower symmetry was looked for, except any that an order of spins or orbitals brings, so the crystal may be unstable against one.", "The hull is built from a list of measured and predicted phases of these elements, in the same method. Most of those were relaxed by a learned potential and then loosely by DFT, which in a few left the potential's cell as it was.", "In our tests the cohesive energies of 22 transition metals missed by 0.4 eV per atom on average, and a compound carries its elements' errors in proportion.", "The states at the Fermi level are averaged over about 0.1 eV.", "A label such as Ti1 counts that element's sites, in the structure's order.", "The formation energy is relative to ω-Ti (lower in r²SCAN than its usual form), ferromagnetic bcc Fe and diamond Si.", "Our list of phases has no other structure of this formula, so none was compared.", "r²SCAN puts the magnetic metals Cr, Fe and Co too low in energy beside many of their compounds, so one that has been made can seem unstable, most of all where that element is among its competing phases. In our tests, the formation energies of CoSb, Co₂P, Zr₂Co, HfCo₂, FeGe, FeSi and Cr₃Si lay about 0.1 to 0.2 eV per atom above measured ones, but those of Pt's alloys with Cr or Fe (CrPt₃, FePt, FePt₃ and Fe₃Pt) lay about as far below.", "r²SCAN can give a metal moments that are too large, or that the real one lacks, and can choose the wrong order."], "values": {"formation_energy_eV_per_atom": -0.565, "energy_above_hull_meV_per_atom": 0, "cohesive_energy_eV_per_atom": 5.24, "band_gap_eV": 0.0, "states_at_fermi_level_per_eV_per_atom": 0.47, "unenhanced_sommerfeld_coefficient_mJ_per_K2_per_mol_of_atoms": 1.11, "density_g_per_cm3": 5.19, "volume_Å3_per_atom": 12.8, "magnetic_order": "antiferromagnetic", "kind_of_order_is_decided_in_this_method": true, "net_moment_μB_per_formula_unit": 0.0, "dimensions_of_bonding": 3, "is_polar": false, "nearest_neighbours_Å": {"Fe–Si": 2.28, "Ti–Si": 2.57}, "neighbours": {"Ti1": "7 Si at 2.57 to 2.68 Å, 6 Fe (2 at 2.90, 2 at 2.91 and 2 at 2.98 Å) and 4 Ti (2 at 3.09 and 2 at 3.16 Å)", "Ti2": "8 Si at 2.57 to 2.80 Å, 4 Fe (1 at 2.85, 2 at 2.86 and 1 at 2.93 Å) and 3 Ti (1 at 3.05, 1 at 3.09 and 1 at 3.16 Å)", "Fe1": "6 Si (4 at 2.37 and 2 at 2.40 Å), 2 Fe at 2.46 Å and 4 Ti (2 at 2.86 and 2 at 2.91 Å) [distorted icosahedron]", "Fe2": "6 Si at 2.28 to 2.43 Å, 1 Fe at 2.46 Å and 5 Ti at 2.85 to 2.98 Å [distorted icosahedron]", "Si1": "2 Fe at 2.29 Å, 2 Si at 2.36 and 2.70 Å and 6 Ti (1 at 2.57, 1 at 2.58 and 4 at 2.65 Å)", "Si2": "4 Fe (2 at 2.37 and 2 at 2.38 Å), 5 Ti (2 at 2.57, 1 at 2.66 and 2 at 2.68 Å) and 1 Si at 2.70 Å", "Si3": "2 Fe at 2.28 Å, 6 Si (1 at 2.41 and 5 at 2.74 to 2.85 Å) and 4 Ti (2 at 2.78 and 2 at 2.80 Å)", "Si4": "4 Fe (2 at 2.40 and 2 at 2.43 Å), 2 Ti at 2.70 Å and 2 Si at 2.74 and 2.80 Å", "Si5": "3 Fe (1 at 2.33, 1 at 2.37 and 1 at 2.38 Å), 5 Si (1 at 2.34 and 4 at 2.77 to 2.89 Å) and 3 Ti (1 at 2.64 and 2 at 2.68 Å)"}, "lowest_mixture_of_other_formulas": [{"formula": "FeSi2", "space_group": "Cmce", "share_of_atoms": 0.375, "formation_energy_eV_per_atom": -0.284, "structure_is_from": "the Materials Project"}, {"formula": "TiFeSi", "space_group": "P-62m", "share_of_atoms": 0.375, "formation_energy_eV_per_atom": -0.649, "structure_is_from": "the Materials Project"}, {"formula": "TiSi", "space_group": "Pnma", "share_of_atoms": 0.25, "formation_energy_eV_per_atom": -0.796, "structure_is_from": "the Materials Project"}], "energy_above_that_mixture_meV_per_atom": -16}, "measured": ["Measured at an unlisted temperature: a = 8.605 Å, b = 9.521 Å and c = 7.644 Å (The Canadian Mineralogist, 2009; COD 9013807). The relaxed volume is 1.9% smaller. In the measured cell, the relaxed fractional coordinates put every atom within 0.07 Å of its measured place. One Fe atom's 2 nearest Fe in the measured crystal lie at a mean of 2.56 Å, and in the relaxed one the same atoms lie at a mean of 2.46 Å. Either the calculation or the measurement may be at fault, since published coordinates are often much less sure than the cell.", "Measured: volume 13.05 Å³/atom (diffraction)."], "structure": {"cell": {"a": 8.588, "b": 9.379, "c": 7.628}, "sites": [["Ti", "4g", 0.1704, 0.1796, 0], ["Ti", "8i", 0.1709, 0.4554, 0.2378], ["Fe", "4e", 0, 0, 0.2451], ["Fe", "8i", 0.0859, 0.7496, 0.2492], ["Si", "4g", 0.0372, 0.6211, 0], ["Si", "4g", 0.1276, 0.8969, 0], ["Si", "4h", 0.0369, 0.6241, 0.5], ["Si", "4h", 0.1254, 0.9049, 0.5], ["Si", "8i", 0.1671, 0.1835, 0.3465]], "relaxed_in": "r²SCAN", "before_relaxation": {"source": "a measured one from the Crystallography Open Database", "space_group": "Pbam", "cell": {"a": 8.605, "b": 9.521, "c": 7.644}, "sites": [["Ti", "4g", 0.1675, 0.1795, 0], ["Ti", "8i", 0.1728, 0.4522, 0.2382], ["Fe", "4e", 0, 0, 0.2426], ["Fe", "8i", 0.0887, 0.7429, 0.2482], ["Si", "4g", 0.0384, 0.6193, 0], ["Si", "4g", 0.1273, 0.8957, 0], ["Si", "4h", 0.0389, 0.6213, 0.5], ["Si", "4h", 0.1238, 0.9027, 0.5], ["Si", "8i", 0.1629, 0.1816, 0.3465]]}}, "notes_on_the_results": {"notes": ["The relaxed crystal is itself among the listed phases, one from the Materials Project, and the Materials Project or the COD lists a sample in its space group."]}, "run_times": {"relaxation_and_ground_state": ["The learned potential PET-OMat, first guess at the structure, which DFT may not use (48 atoms): 13 s on 4 vCPUs (AMD EPYC).", "r²SCAN single point, 26 runs: from 19 s (48 atoms, 72 k-points, light settings) to 5.6 min (48 atoms, 144 k-points, spin-polarised) on 16 vCPUs (AMD EPYC), summing to 43 min.", "r²SCAN relaxation, 7 runs (48 atoms, 72 k-points): from 72 s (6 steps) to 6.3 min (spin-polarised, 6 steps) on 16 vCPUs (AMD EPYC), summing to 24 min.", "r²SCAN single point, 2 runs (48 atoms, 72 k-points, spin-polarised, light settings): 3.5 to 4.3 min each on 16 vCPUs (AMD EPYC).", "r²SCAN single point, 57 runs (spin-polarised, light settings): from 6.1 min to 34 min (both of those: 48 atoms, 72 k-points) on 32 vCPUs, summing to 14 h.", "r²SCAN single point, with its SCF unconverged, 49 runs (spin-polarised, light settings): from 7.4 min to 28 min (both of those: 48 atoms, 72 k-points) on 16 vCPUs (AMD EPYC), summing to 13 h.", "r²SCAN relaxation, with its SCF unconverged, 2 runs (48 atoms, 72 k-points, spin-polarised): 16 min (1 step) and 22 min on 16 vCPUs (AMD EPYC).", "r²SCAN relaxation, 2 runs (48 atoms, 72 k-points, spin-polarised): 55 min (7 steps) and 59 min (6 steps) on 32 vCPUs (AMD EPYC).", "r²SCAN single point with band energies (48 atoms, 160 k-points, bands at 95 k-points, spin-polarised): 7.0 min on 16 vCPUs (AMD EPYC).", "Together these used 739 vCPU-hours."]}}